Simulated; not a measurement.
{"material": "amorphous Y₀.₆Zr₀.₄O₁.₇ on InGaP₂", "family": "amorphous insulators on silicon, germanium and other cubic channels", "design": {"channel": "InGaP2", "host": "Y", "guest": "Zr", "share": 0.4, "nitrogen": 0}, "what": "one cell of amorphous Y₀.₆Zr₀.₄O₁.₇", "formula": "Y22Zr15O63", "method": "Quenched from the melt with the learned potential PET-MAD, which also gave the vibrations, and relaxed with its cell in r²SCAN (our DFT code). The gap with vibrations is from one snapshot, so its difference from the gap at rest is noisy. A gap is at Γ. It passes over one filled level for every 20 anions, and up to as many empty ones that are spread over fewer than ten atoms. The optical permittivity is from r²SCAN in VASP.", "check_against_measurements": {"summary": "This method failed its check, against internal photoemission from one group on 12 channels and photoemission from seven groups on silicon. Between channels, a change in the insulator's conduction edge over the channel's valence edge was 0.68 eV off (root mean square), where 0.5 was allowed and predicting no change gives 0.70. A change of insulator was 0.69 eV off for electrons, against 0.64, and 0.87 for holes, against 0.92. Without silica, both were about twice as far off as predicting no change. Against internal photoemission, the conduction edges of insulators other than silica lay 0.5 eV too low on silicon, on average, and 0.5 eV too high on germanium. Barriers for holes were 0.7 eV too high on average, and Al₂O₃'s and HfO₂'s on silicon 0.9 to 2.3 eV too high. Nine of the alloy channels weren't compared, SiGe among them. The channel's gap, which the barrier for electrons subtracts, is unchecked, as are the density, the permittivity and the bonds.", "properties": {}}, "caveats": ["By our own rule, a cell is partly crystallised if its cations' strongest Bragg peak is over half a perfect crystal's. Glassy ones have 0.15 to 0.4 of it, and some lie between.", "The hybrid's gaps of these glasses can miss those of real films by about 2 eV either way. Silica's is 9.9 eV against a measured 8.9 (Afanas'ev and Stesmans, 2000)."], "quench_ps": 13.8, "partly_crystallised": false, "density_g_cm3": 5.28, "optical_permittivity_zz": 4.179, "gap_ev": {"r2scan": 4.072, "hse06": 5.128, "dielectric_dependent_pbe0": 5.793, "dielectric_dependent_pbe0_with_vibrations": 5.563}, "cations": {"Y": {"anions_around": 6.955, "median_bond_angstrom": 2.316}, "Zr": {"anions_around": 6.2, "median_bond_angstrom": 2.119}}, "largest_force_left_ev_angstrom": 0.041, "structure_from_learned_potential": {"lattice_angstrom": [[11.128, 0.0, 0.0], [0.0, 11.128, 0.0], [0.0, 0.0, 11.128]], "sites_fractional": [["Y", 0.7905, 0.4741, 0.0765], ["Y", 0.4856, 0.8539, 0.565], ["Y", 0.2846, 0.2856, 0.3168], ["Zr", 0.1198, 0.5053, 0.8577], ["Zr", 0.1344, 0.7214, 0.1564], ["O", 0.4317, 0.2977, 0.9796], ["O", 0.7499, 0.3164, 0.9531], ["Y", 0.348, 0.4666, 0.0731], ["O", 0.2044, 0.3856, 0.963], ["O", 0.099, 0.8904, 0.8093], ["O", 0.6934, 0.173, 0.7001], ["O", 0.8078, 0.6177, 0.4843], ["O", 0.9885, 0.7387, 0.6201], ["Y", 0.6308, 0.0782, 0.3314], ["O", 0.9776, 0.4124, 0.9663], ["O", 0.6108, 0.0515, 0.9456], ["O", 0.3296, 0.8787, 0.4362], ["O", 0.7682, 0.6819, 0.7038], ["Zr", 0.6355, 0.7149, 0.8275], ["O", 0.2973, 0.1916, 0.4994], ["Zr", 0.0272, 0.0437, 0.7296], ["O", 0.0424, 0.5222, 0.5194], ["Y", 0.6442, 0.5202, 0.5874], ["O", 0.8726, 0.0931, 0.8787], ["Y", 0.939, 0.7984, 0.8707], ["O", 0.0189, 0.8365, 0.0513], ["Zr", 0.9254, 0.5642, 0.6542], ["Y", 0.9014, 0.2951, 0.8195], ["O", 0.6295, 0.3259, 0.4778], ["O", 0.1915, 0.6185, 0.0155], ["O", 0.3511, 0.8652, 0.7381], ["O", 0.95, 0.1953, 0.644], ["O", 0.793, 0.4182, 0.6747], ["O", 0.2684, 0.4299, 0.4583], ["O", 0.1207, 0.9826, 0.5898], ["Zr", 0.3511, 0.5697, 0.3924], ["Y", 0.915, 0.2109, 0.3055], ["O", 0.8627, 0.9353, 0.6983], ["O", 0.989, 0.6678, 0.2403], ["O", 0.184, 0.4299, 0.2029], ["Y", 0.4758, 0.2088, 0.5756], ["O", 0.0251, 0.4198, 0.7251], ["O", 0.7938, 0.1219, 0.4338], ["O", 0.4227, 0.1354, 0.749], ["O", 0.1019, 0.1694, 0.8342], ["Y", 0.9081, 0.8595, 0.2306], ["Y", 0.1529, 0.0172, 0.0941], ["Zr", 0.0819, 0.3274, 0.098], ["O", 0.7493, 0.8422, 0.9134], ["O", 0.5391, 0.5566, 0.4176], ["Y", 0.9322, 0.518, 0.3552], ["O", 0.2178, 0.6419, 0.7699], ["O", 0.1074, 0.9054, 0.2589], ["Y", 0.6328, 0.8629, 0.087], ["O", 0.7146, 0.2421, 0.2188], ["O", 0.9058, 0.3422, 0.4507], ["O", 0.7634, 0.993, 0.1797], ["O", 0.6853, 0.5723, 0.9223], ["O", 0.6526, 0.7983, 0.4707], ["Zr", 0.3704, 0.5394, 0.7065], ["Zr", 0.8284, 0.8099, 0.5562], ["Zr", 0.451, 0.9833, 0.8379], ["O", 0.5065, 0.4106, 0.6952], ["O", 0.5136, 0.9762, 0.1942], ["O", 0.2307, 0.2094, 0.1113], ["O", 0.413, 0.5591, 0.8922], ["Y", 0.5777, 0.3993, 0.895], ["Zr", 0.3673, 0.8655, 0.2559], ["Y", 0.2831, 0.2346, 0.857], ["Zr", 0.7266, 0.0229, 0.7909], ["O", 0.5283, 0.6572, 0.687], ["O", 0.7351, 0.5094, 0.2764], ["O", 0.5011, 0.8104, 0.9377], ["O", 0.973, 0.6149, 0.8333], ["O", 0.3278, 0.0408, 0.958], ["O", 0.2757, 0.8398, 0.092], ["O", 0.4114, 0.4438, 0.2618], ["O", 0.7514, 0.7402, 0.1878], ["O", 0.2532, 0.3983, 0.728], ["Y", 0.3131, 0.7463, 0.9154], ["Y", 0.1804, 0.7958, 0.637], ["Y", 0.1128, 0.3406, 0.5578], ["Zr", 0.7878, 0.2508, 0.5558], ["O", 0.2721, 0.687, 0.278], ["O", 0.5961, 0.9074, 0.7273], ["O", 0.5327, 0.0395, 0.4981], ["O", 0.9345, 0.3855, 0.2001], ["O", 0.9842, 0.1538, 0.1178], ["O", 0.2989, 0.0413, 0.2426], ["Y", 0.4263, 0.1371, 0.1076], ["Y", 0.7837, 0.1431, 0.0538], ["O", 0.893, 0.883, 0.4178], ["Y", 0.1912, 0.0328, 0.4171], ["O", 0.5871, 0.4368, 0.1028], ["Zr", 0.5901, 0.3819, 0.2778], ["Zr", 0.6591, 0.6777, 0.3301], ["O", 0.1019, 0.2075, 0.3655], ["O", 0.4839, 0.2222, 0.2836], ["O", 0.3326, 0.6536, 0.5569], ["O", 0.5137, 0.7467, 0.2452]]}, "structure_after_r2scan": {"lattice_angstrom": [[11.146, 0.101, -0.178], [0.101, 10.858, -0.182], [-0.178, -0.182, 11.265]], "sites_fractional": [["Y", 0.779, 0.4935, 0.0842], ["Y", 0.4735, 0.8466, 0.5679], ["Y", 0.2979, 0.2761, 0.324], ["Zr", 0.1302, 0.5094, 0.8505], ["Zr", 0.1467, 0.6832, 0.1598], ["O", 0.4331, 0.2876, 0.977], ["O", 0.7551, 0.3192, 0.9543], ["Y", 0.361, 0.4688, 0.062], ["O", 0.2079, 0.3847, 0.9597], ["O", 0.0996, 0.8829, 0.8237], ["O", 0.6904, 0.176, 0.6924], ["O", 0.813, 0.5995, 0.4928], ["O", 0.9779, 0.7445, 0.6013], ["Y", 0.6393, 0.0762, 0.328], ["O", 0.9821, 0.4315, 0.9626], ["O", 0.6112, 0.0597, 0.939], ["O", 0.3199, 0.8806, 0.4324], ["O", 0.7672, 0.6813, 0.7052], ["Zr", 0.6312, 0.7154, 0.8305], ["O", 0.3096, 0.1869, 0.505], ["Zr", 0.0225, 0.0368, 0.7325], ["O", 0.059, 0.5299, 0.5264], ["Y", 0.6445, 0.5267, 0.5833], ["O", 0.8731, 0.0876, 0.8792], ["Y", 0.9362, 0.8024, 0.8905], ["O", 0.0192, 0.8239, 0.0705], ["Zr", 0.9268, 0.5595, 0.6514], ["Y", 0.9042, 0.2988, 0.8222], ["O", 0.6344, 0.3122, 0.4707], ["O", 0.203, 0.6296, 0.9935], ["O", 0.3447, 0.8718, 0.7303], ["O", 0.9436, 0.1851, 0.6505], ["O", 0.7952, 0.4175, 0.6739], ["O", 0.2829, 0.4302, 0.4589], ["O", 0.1177, 0.975, 0.5946], ["Zr", 0.3643, 0.5671, 0.3901], ["Y", 0.9318, 0.2016, 0.3037], ["O", 0.8552, 0.9343, 0.6961], ["O", 0.0135, 0.6846, 0.2739], ["O", 0.17, 0.4906, 0.1797], ["Y", 0.4936, 0.2032, 0.5803], ["O", 0.0278, 0.4144, 0.7224], ["O", 0.8111, 0.1114, 0.4267], ["O", 0.429, 0.1367, 0.7491], ["O", 0.0987, 0.1688, 0.8348], ["Y", 0.9058, 0.8549, 0.2347], ["Y", 0.1355, 0.0301, 0.1195], ["Zr", 0.0793, 0.3478, 0.0942], ["O", 0.7458, 0.8428, 0.9171], ["O", 0.5481, 0.5412, 0.4031], ["Y", 0.9432, 0.5198, 0.3612], ["O", 0.2261, 0.6464, 0.7637], ["O", 0.04, 0.0014, 0.2842], ["Y", 0.632, 0.8526, 0.0878], ["O", 0.7219, 0.242, 0.2212], ["O", 0.9125, 0.3422, 0.4548], ["O", 0.761, 0.9868, 0.1719], ["O", 0.6816, 0.5696, 0.919], ["O", 0.6288, 0.7448, 0.5074], ["Zr", 0.3776, 0.537, 0.7087], ["Zr", 0.8074, 0.799, 0.5658], ["Zr", 0.4554, 0.9816, 0.8362], ["O", 0.5114, 0.4028, 0.6833], ["O", 0.5089, 0.9773, 0.1854], ["O", 0.2294, 0.2268, 0.1288], ["O", 0.4228, 0.5314, 0.8844], ["Y", 0.5785, 0.3872, 0.8859], ["Zr", 0.3731, 0.8702, 0.26], ["Y", 0.2813, 0.2318, 0.848], ["Zr", 0.7229, 0.0292, 0.7886], ["O", 0.5249, 0.6513, 0.6954], ["O", 0.7411, 0.5062, 0.2812], ["O", 0.4917, 0.8098, 0.9348], ["O", 0.9847, 0.6268, 0.8198], ["O", 0.3234, 0.0292, 0.9531], ["O", 0.2547, 0.8447, 0.1147], ["O", 0.4037, 0.4353, 0.2531], ["O", 0.7576, 0.712, 0.1646], ["O", 0.2554, 0.3945, 0.7258], ["Y", 0.2719, 0.7966, 0.9114], ["Y", 0.1753, 0.7779, 0.6216], ["Y", 0.1294, 0.3452, 0.5574], ["Zr", 0.7967, 0.2486, 0.5493], ["O", 0.2926, 0.6886, 0.2743], ["O", 0.5944, 0.9041, 0.7283], ["O", 0.545, 0.0241, 0.4887], ["O", 0.9404, 0.3961, 0.2018], ["O", 0.9829, 0.1734, 0.1047], ["O", 0.29, 0.0455, 0.2546], ["Y", 0.4186, 0.1361, 0.104], ["Y", 0.7817, 0.1465, 0.0535], ["O", 0.7965, 0.8243, 0.3876], ["Y", 0.1885, 0.041, 0.4307], ["O", 0.5839, 0.4412, 0.1031], ["Zr", 0.5927, 0.3812, 0.2762], ["Zr", 0.6762, 0.6803, 0.3342], ["O", 0.1136, 0.2332, 0.379], ["O", 0.491, 0.2167, 0.2784], ["O", 0.3405, 0.6601, 0.5511], ["O", 0.5305, 0.7578, 0.2556]]}, "run_times": ["r²SCAN and HSE06 on the channel's crystal in our DFT code (8 atoms): 85 s on 16 vCPUs (Intel Xeon).", "melt, quench and vibrations of the glass with PET-MAD, 6 runs (100 atoms): 1,414 to 1,990 s each on 4 vCPUs (AMD EPYC).", "r²SCAN relaxation of the glass in our DFT code, 6 runs (100 atoms): 198 to 527 s each on 16 vCPUs (AMD EPYC, Intel Xeon).", "levels of the glass in our DFT code, once with HSE06 and twice with dielectric-dependent PBE0, 6 runs (100 atoms): 188 to 588 s each on 16 vCPUs (AMD EPYC, Intel Xeon).", "melt and quench of the insulator on the channel with PET-MAD, 10 runs (227 atoms): 833 to 1,449 s each on 16 vCPUs (AMD EPYC).", "r²SCAN relaxation of the stack in our DFT code, 10 runs (227 atoms): 212 to 388 s each on 16 vCPUs (AMD EPYC, Intel Xeon)."]}